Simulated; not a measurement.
{"formula": "SnSe2", "space_group": "P-3m1", "property": "point defect", "of": {"defect": "Pr on Sn's site"}, "method": {"name": "HSE06 supercell at one k-point, with the atoms held where r²SCAN+rVV10 left them after a search in PBEsol, and corrected for its size, with the 4f electrons of Pr held in the core, as many as Pr³⁺ has", "program": "VASP 6.6.1, with our DFT code for the band gap and the permittivities, and pydefect 0.10.1 for the correction", "known_error": "This sort of defect wasn't checked systematically, but donors' levels deeper than 0.1 eV were 0.3 eV from measured ones on average, and anion vacancies' 0.5 eV; any level at which the 4f shell of Pr gains or loses an electron is missing, and so is any charge that needs one; it binds localised holes less deeply than our study in r²SCAN, by up to 2 eV in the widest gaps."}, "notes": ["Charges from +1 to −1 were calculated, in a supercell of 54 atoms whose images lie 11.5 Å apart. There, at one mean-value k-point, away from Γ, VASP relaxed seven defect structures with PBEsol, and then, with r²SCAN+rVV10, the best at each charge that the defect held. A relaxation stops, often at its first step in the second functional, once it is predicted to gain under 4 meV more in the first or 8 meV in the second, and that gain is counted. One that runs out of steps may have up to 50 meV left. The size correction (after Kumagai and Oba) uses a static permittivity of 8 to 21 by axis.", "This Pr has no valence electron left to give once the defect's charge is −1, so at +1 the further holes are on the host's atoms, some of which may have formed a new bond. Only the nearest neighbours are listed, so longer bonds may be left out."], "caution": "Some of these results are doubtful; see the notes after them.", "structure": {"cell": {"a": 3.825, "c": 6.232}, "sites": [["Sn", "1a", 0, 0, 0], ["Se", "2d", "1/3", "2/3", 0.2529]], "relaxed_in": "r²SCAN+rVV10", "starting_structure": "a measured one from the Crystallography Open Database"}, "values": {"host_band_gap_eV": 1.3, "stable_charges": [1, -1], "transition_levels": [{"charges": "+1/-1", "above_valence_band_eV": 0.49, "below_conduction_band_eV": 0.81}]}, "ground_state": {"method": "r²SCAN+rVV10", "program": "our DFT code", "energy_above_hull_meV_per_atom": 0, "magnetic_order": "none"}, "notes_on_the_results": {"notes": ["VASP then ran HSE06 on four of the defect's structures and on the perfect cell, with the atoms held. Those are the states that were stable in r²SCAN or might become so, and the hybrid hasn't tested any other charge. The valence-band top is the perfect cell's highest level, moved by r²SCAN's step from its k-point to the true top, and the gap of 1.3 eV is HSE06's by our DFT code. These values leave out spin–orbit coupling, which narrows the ground state's gap by 0.03 eV.", "As the Fermi level rises through the gap, the defect's charge goes from +1 to −1. (+1/−1) lies 0.49 eV above the valence-band top and 0.81 eV below the conduction-band bottom. It takes more than one electron at once (negative U), and there the charge 0 lies 0.14 eV higher.", "Counting from the valence-band top, the study from r²SCAN+rVV10's energies, in the same gap, has (+1/0) unsettled at 0.29 eV; (0/−1) at 0.42 eV. That study's energy at a charge of 0 isn't plain r²SCAN's, whose self-interaction tends to spread a carrier. The trapped hole's energy is taken from its orbital, as calculated in the same structure without that carrier.", "At a charge of −1, it has 6 Se at 2.92 Å, where Sn had 6 Se at 2.71 Å. At a charge of +1, it has 6 Se at 2.81 to 3.18 Å, where Sn had 6 Se at 2.71 Å, and lies 0.9 Å off the site, and 2 Se atoms have moved 0.7 to 0.8 Å off their sites.", "With self-interaction taken out, the study in r²SCAN traps a hole 0.42 eV from the valence-band top, at a charge of 0. Methods can differ by half an eV or more on such a carrier, even on one structure.", "The 4f electrons of Pr are held in the core, so any band edge, level or trapping that they would bring is left out. Not every starting structure settled in the search for a distortion that traps a hole at a charge of −1, so a lower state at a charge of 0 may have been missed.", "The remaining notes are on the crystal's structure and ground state.", "At its size, the gap in r²SCAN+rVV10 is typically 20 to 40% too narrow, by our tests, and can be under half the real one."]}, "run_times": {"this_property": ["Our DFT code, r²SCAN single point, 2 runs (3 atoms): 4 s (144 k-points) and 5 s (576 k-points) on 4 vCPUs (AMD EPYC).", "Our DFT code, r²SCAN single point with band energies, 4 runs (3 atoms): from 4 s (320 k-points, bands at 36 k-points) to 6 s (320 k-points, bands at 192 k-points) on 4 vCPUs (AMD EPYC), summing to 19 s.", "Our DFT code, HSE06 single point with band energies (3 atoms, 240 k-points, bands at 5 k-points): 42 s on 16 vCPUs (AMD EPYC).", "Our DFT code, r²SCAN DFPT Γ-point phonons, permittivity and Born charges with their ground state (3 atoms, 320 k-points, 320-point k-mesh for the density and further k-points of its own for the field's response): 48 s on 4 vCPUs (AMD EPYC).", "pydefect, finite-size charge corrections, 11 runs: 2 to 4 s each on 4 vCPUs (AMD EPYC), summing to 29 s.", "Its runs, timed or not, include those on the perfect crystal, and the semilocal search for the defect's structures."]}}